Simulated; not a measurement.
{"pair": "Sr–Au", "atomic_numbers": [38, 79], "series": ["Short-range repulsion between Sr and another atom", "Short-range repulsion between Au and another atom"], "about": "The energy of two neutral atoms as they're pushed together, over that of the separate atoms in the same method. It sets how an ion scatters and slows in plasma etching, sputtering and implantation. Each value is that of the lowest electronic state found with the nuclei at rest. A real collision can be too fast to stay in that state, and can eject electrons, and in a solid the neighbours change the last few eV.", "method": "All-electron calculations in PySCF, spin-unrestricted, with scalar relativity (spin-free X2C), Gaussian nuclei, density fitting and no spin–orbit coupling. The basis is Dyall's uncontracted all-electron triple-zeta one, to which we added even-tempered diffuse functions, and d and f functions in its gaps. It has no counterpoise correction. Of the functionals, r²SCAN is the main one, and only ωB97M-V has a term for dispersion.", "search": "At each distance r²SCAN searched the spins and the numbers of filled σ, π, δ and φ orbitals, in the like double-zeta basis, with real orbitals and the symmetry C2v. It moved one electron at a time, tried the neighbouring distances' configurations and orbitals, and tried opposite spins on the two atoms. The other methods ranked up to twelve of its configurations within 2 eV of its lowest, in that basis. Its own lowest few and each of theirs were then run in the triple-zeta basis, where each method gives its lowest. They all start from r²SCAN's orbitals, so they can miss a state that it puts higher or lacks, as where Hartree–Fock would part the two spins further, or slide into another of the same symmetry. No solution's stability was tested, so one may be a saddle point, and too high. For each free atom, up to eight within 2 eV were run in every method. A d-block atom was also run from every high-spin filling of its s and d orbitals, and of their hybrids. Under about 100 eV, Hartree–Fock then made a like search of its own for the pair, and gives the lower of its two results. MP2 and CCSD(T) weren't run on that search's states.", "formulas": "ZBL, Kr–C and Molière aren't calculations of this pair. They're the general screened Coulomb formulas that simulators of sputtering and implantation use, with the last two on Firsov's screening length, as in SDTrimSP's manual (Mutzke et al., report IPP 2019-02).", "numerical_checks": "A sample of 89 pairs was searched again, about twice as widely. Atoms with open d shells are the hardest to search, and there is one such atom in 39 of those pairs, and two in 14. Of the sample's 1845 distances, the second search was over 0.05 eV lower at 5 (at worst by 0.08 eV, for Mg–La at 2.2 Å, or 4% of its energy of 2.11 eV), and the first at 4 (at worst by 0.12 eV, for Br–Zr at 2 Å, or 7.1% of its energy of -1.67 eV). At 24 test geometries of 12 pairs, a much finer grid, exact integrals on the same density, and dropping fewer nearly dependent functions each moved r²SCAN's repulsion by at most 0.004 eV, and at most 0.7%.", "lab_check": "This sort of pair hasn't been checked against measurements, which we have only for pairs of noble gases. Pairs of noble gases missed our check against 26 curves of 14 pairs, which were fitted to the scattering of fast beams between 1954 and 1974, and mostly come from one review (Leonas, Sov. Phys. Usp. 15, 266 (1973)). At the middles of those curves, from 0.4 to 78 eV, r²SCAN's closest approach is off by a mean 5.4% (the mark was 5%, the signed mean is +3.7% and the worst 13%), CCSD(T)'s by 5.4% and the ZBL formula's by 9.7%. In its changes between pairs, of a mean 0.61 Å, r²SCAN is off by 21% (the mark was a third), with the right sign in 219 of the 222 over 0.1 Å.", "free_atoms_in_r²SCAN": {"Sr": {"spin": 0, "highest_filled_level_eV": -3.58}, "Au": {"spin": 1, "highest_filled_level_eV": -6.33}}, "energies_eV": [{"distance_Å": 0.35, "r²SCAN": 10175.8, "LDA": 10152.4, "PBE0": 10170.6, "ωB97M-V": 10176.3, "Hartree–Fock": 10189.6, "ZBL": 11031.9, "Kr–C": 9874.7, "Molière": 11312.4}, {"distance_Å": 0.4, "r²SCAN": 7015.0, "LDA": 6995.3, "PBE0": 7010.8, "ωB97M-V": 7015.7, "Hartree–Fock": 7027.5, "ZBL": 7581.6, "Kr–C": 6718.1, "Molière": 8051.5}, {"distance_Å": 0.45, "r²SCAN": 4929.8, "LDA": 4913.4, "PBE0": 4926.4, "ωB97M-V": 4930.4, "Hartree–Fock": 4939.7, "ZBL": 5358.5, "Kr–C": 4695.4, "Molière": 5850.5}, {"distance_Å": 0.5, "r²SCAN": 3499.0, "LDA": 3486.3, "PBE0": 3496.4, "ωB97M-V": 3499.7, "Hartree–Fock": 3505.1, "ZBL": 3874.1, "Kr–C": 3355.5, "Molière": 4316.4}, {"distance_Å": 0.6, "r²SCAN": 1884.4, "LDA": 1875.6, "PBE0": 1883.1, "ωB97M-V": 1885.3, "Hartree–Fock": 1889.2, "ZBL": 2134.4, "Kr–C": 1806.7, "Molière": 2426.9}, {"distance_Å": 0.7, "r²SCAN": 1097.3, "LDA": 1090.6, "PBE0": 1096.8, "ωB97M-V": 1098.6, "Hartree–Fock": 1102.6, "ZBL": 1239.7, "Kr–C": 1025.9, "Molière": 1406.5}, {"distance_Å": 0.8, "r²SCAN": 661.9, "LDA": 656.4, "PBE0": 661.6, "ωB97M-V": 662.9, "Hartree–Fock": 667.2, "ZBL": 748.9, "Kr–C": 605.1, "Molière": 832.7}, {"distance_Å": 0.9, "r²SCAN": 403.5, "LDA": 399.3, "PBE0": 403.4, "ωB97M-V": 404.5, "Hartree–Fock": 408.1, "ZBL": 466.9, "Kr–C": 366.8, "Molière": 500.9}, {"distance_Å": 1.0, "r²SCAN": 249.7, "LDA": 246.5, "PBE0": 249.7, "ωB97M-V": 250.7, "Hartree–Fock": 253.6, "ZBL": 298.8, "Kr–C": 226.8, "Molière": 305.1}, {"distance_Å": 1.1, "r²SCAN": 157.3, "LDA": 154.8, "PBE0": 157.5, "ωB97M-V": 158.3, "Hartree–Fock": 160.9, "ZBL": 195.7, "Kr–C": 142.4, "Molière": 187.7}, {"distance_Å": 1.2, "r²SCAN": 100.5, "LDA": 98.53, "PBE0": 100.8, "ωB97M-V": 101.6, "Hartree–Fock": 104.0, "ZBL": 130.8, "Kr–C": 90.43, "Molière": 116.5}, {"distance_Å": 1.3, "r²SCAN": 64.79, "LDA": 63.11, "PBE0": 65.18, "ωB97M-V": 65.88, "Hartree–Fock": 68.28, "ZBL": 89.14, "Kr–C": 57.94, "Molière": 72.76}, {"distance_Å": 1.4, "r²SCAN": 41.86, "LDA": 40.42, "PBE0": 42.33, "ωB97M-V": 43.0, "Hartree–Fock": 45.36, "ZBL": 61.78, "Kr–C": 37.39, "Molière": 45.73}, {"distance_Å": 1.5, "r²SCAN": 26.98, "LDA": 25.75, "PBE0": 27.53, "ωB97M-V": 28.18, "Hartree–Fock": 30.38, "ZBL": 43.48, "Kr–C": 24.27, "Molière": 28.88}, {"distance_Å": 1.6, "r²SCAN": 17.2, "LDA": 16.03, "PBE0": 17.74, "ωB97M-V": 18.41, "Hartree–Fock": 20.44, "ZBL": 31.03, "Kr–C": 15.83, "Molière": 18.33}, {"distance_Å": 1.8, "r²SCAN": 6.188, "LDA": 5.286, "PBE0": 6.813, "ωB97M-V": 7.446, "Hartree–Fock": 9.314, "ZBL": 16.38, "Kr–C": 6.821, "Molière": 7.462}, {"distance_Å": 2.0, "r²SCAN": 1.124, "LDA": 0.434, "PBE0": 1.776, "ωB97M-V": 2.358, "Hartree–Fock": 4.008, "ZBL": 8.991, "Kr–C": 2.977, "Molière": 3.076}, {"distance_Å": 2.2, "r²SCAN": -1.281, "LDA": -1.795, "PBE0": -0.639, "ωB97M-V": -0.118, "Hartree–Fock": 1.293, "ZBL": 5.081, "Kr–C": 1.312, "Molière": 1.281}, {"distance_Å": 2.4, "r²SCAN": -2.392, "LDA": -2.764, "PBE0": -1.777, "ωB97M-V": -1.321, "Hartree–Fock": -0.132, "ZBL": 2.935, "Kr–C": 0.584, "Molière": 0.538}], "closest_approach": {"about": "The turning point of a head-on collision with that energy in the centre-of-mass frame, by interpolating each method's energies.", "values": [{"energy_eV": 1, "distance_Å": {"r²SCAN": 2.007, "LDA": 1.966, "PBE0": 2.05, "ωB97M-V": 2.092, "Hartree–Fock": 2.227, "ZBL": 2.809, "Kr–C": 2.267, "Molière": 2.257}, "formulas'_errors_in_%_of_r²SCAN's_distance": {"ZBL": 40.0, "Kr–C": 12.9, "Molière": 12.4}, "of_the_methods_but_Hartree–Fock": {"spread_in_%_of_r²SCAN's_distance": 6.2, "against_ZBL": "all stop the atoms closer together"}}, {"energy_eV": 3, "distance_Å": {"r²SCAN": 1.907, "LDA": 1.875, "PBE0": 1.936, "ωB97M-V": 1.965, "Hartree–Fock": 2.062, "ZBL": 2.392, "Kr–C": 1.998, "Molière": 2.006}, "formulas'_errors_in_%_of_r²SCAN's_distance": {"ZBL": 25.4, "Kr–C": 4.8, "Molière": 5.2}, "of_the_methods_but_Hartree–Fock": {"spread_in_%_of_r²SCAN's_distance": 4.7, "against_ZBL": "all stop the atoms closer together"}}, {"energy_eV": 10, "distance_Å": {"r²SCAN": 1.712, "LDA": 1.692, "PBE0": 1.724, "ωB97M-V": 1.737, "Hartree–Fock": 1.782, "ZBL": 1.964, "Kr–C": 1.709, "Molière": 1.735}, "formulas'_errors_in_%_of_r²SCAN's_distance": {"ZBL": 14.7, "Kr–C": -0.2, "Molière": 1.3}, "of_the_methods_but_Hartree–Fock": {"spread_in_%_of_r²SCAN's_distance": 2.7, "against_ZBL": "all stop the atoms closer together"}}, {"energy_eV": 30, "distance_Å": {"r²SCAN": 1.476, "LDA": 1.466, "PBE0": 1.48, "ωB97M-V": 1.485, "Hartree–Fock": 1.503, "ZBL": 1.61, "Kr–C": 1.451, "Molière": 1.492}, "formulas'_errors_in_%_of_r²SCAN's_distance": {"ZBL": 9.1, "Kr–C": -1.7, "Molière": 1.1}, "of_the_methods_but_Hartree–Fock": {"spread_in_%_of_r²SCAN's_distance": 1.3, "against_ZBL": "all stop the atoms closer together"}}, {"energy_eV": 100, "distance_Å": {"r²SCAN": 1.201, "LDA": 1.197, "PBE0": 1.202, "ωB97M-V": 1.204, "Hartree–Fock": 1.209, "ZBL": 1.27, "Kr–C": 1.178, "Molière": 1.232}, "formulas'_errors_in_%_of_r²SCAN's_distance": {"ZBL": 5.7, "Kr–C": -2.0, "Molière": 2.6}, "of_the_methods_but_Hartree–Fock": {"spread_in_%_of_r²SCAN's_distance": 0.6, "against_ZBL": "all stop the atoms closer together"}}, {"energy_eV": 300, "distance_Å": {"r²SCAN": 0.961, "LDA": 0.959, "PBE0": 0.961, "ωB97M-V": 0.962, "Hartree–Fock": 0.964, "ZBL": 0.999, "Kr–C": 0.941, "Molière": 1.003}, "formulas'_errors_in_%_of_r²SCAN's_distance": {"ZBL": 3.9, "Kr–C": -2.1, "Molière": 4.4}, "of_the_methods_but_Hartree–Fock": {"spread_in_%_of_r²SCAN's_distance": 0.3, "against_ZBL": "all stop the atoms closer together"}}, {"energy_eV": 1000, "distance_Å": {"r²SCAN": 0.718, "LDA": 0.717, "PBE0": 0.718, "ωB97M-V": 0.718, "Hartree–Fock": 0.719, "ZBL": 0.742, "Kr–C": 0.705, "Molière": 0.765}, "formulas'_errors_in_%_of_r²SCAN's_distance": {"ZBL": 3.3, "Kr–C": -1.8, "Molière": 6.5}, "of_the_methods_but_Hartree–Fock": {"spread_in_%_of_r²SCAN's_distance": 0.2, "against_ZBL": "all stop the atoms closer together"}}, {"energy_eV": 3000, "distance_Å": {"r²SCAN": 0.524, "LDA": 0.523, "PBE0": 0.523, "ωB97M-V": 0.524, "Hartree–Fock": 0.524, "ZBL": 0.542, "Kr–C": 0.517, "Molière": 0.562}, "formulas'_errors_in_%_of_r²SCAN's_distance": {"ZBL": 3.4, "Kr–C": -1.2, "Molière": 7.4}, "of_the_methods_but_Hartree–Fock": {"spread_in_%_of_r²SCAN's_distance": 0.1, "against_ZBL": "all stop the atoms closer together"}}]}, "momentum_transfer_cross_section": {"about": "The classical scattering integral of 1 − cos θ over the impact area, at that energy in the centre-of-mass frame, by our own quadrature. A calculated curve counts only where it's positive, so the pair's attraction is left out. The nuclear stopping is the energy that the moving atom loses to one at rest, integrated over the impact area, and so is that area times half its loss in a head-on collision. It's for the elements' mean masses, and leaves out electronic stopping.", "values": [{"energy_eV": 100, "area_Å²": {"r²SCAN": 5.18, "LDA": 5.14, "PBE0": 5.18, "ωB97M-V": 5.2, "Hartree–Fock": 5.26, "ZBL": 5.83, "Kr–C": 4.94, "Molière": 5.34}, "formulas'_errors_in_%_of_r²SCAN's_area": {"ZBL": 12.5, "Kr–C": -4.7, "Molière": 3.0}, "nuclear_stopping": {"Sr on Au": {"energy_in_the_laboratory_eV": 144, "eV_Å²": {"r²SCAN": 319.0, "ZBL": 359.0}}, "Au on Sr": {"energy_in_the_laboratory_eV": 325, "eV_Å²": {"r²SCAN": 717.0, "ZBL": 806.0}}}}, {"energy_eV": 300, "area_Å²": {"r²SCAN": 3.38, "LDA": 3.37, "PBE0": 3.38, "ωB97M-V": 3.39, "Hartree–Fock": 3.4, "ZBL": 3.67, "Kr–C": 3.24, "Molière": 3.63}, "formulas'_errors_in_%_of_r²SCAN's_area": {"ZBL": 8.6, "Kr–C": -4.3, "Molière": 7.2}, "nuclear_stopping": {"Sr on Au": {"energy_in_the_laboratory_eV": 433, "eV_Å²": {"r²SCAN": 625.0, "ZBL": 679.0}}, "Au on Sr": {"energy_in_the_laboratory_eV": 974, "eV_Å²": {"r²SCAN": 1410.0, "ZBL": 1530.0}}}}, {"energy_eV": 1000, "area_Å²": {"r²SCAN": 1.96, "LDA": 1.96, "PBE0": 1.96, "ωB97M-V": 1.96, "Hartree–Fock": 1.97, "ZBL": 2.09, "Kr–C": 1.88, "Molière": 2.19}, "formulas'_errors_in_%_of_r²SCAN's_area": {"ZBL": 6.3, "Kr–C": -4.3, "Molière": 11.5}, "nuclear_stopping": {"Sr on Au": {"energy_in_the_laboratory_eV": 1445, "eV_Å²": {"r²SCAN": 1210.0, "ZBL": 1280.0}}, "Au on Sr": {"energy_in_the_laboratory_eV": 3248, "eV_Å²": {"r²SCAN": 2720.0, "ZBL": 2890.0}}}}, {"energy_eV": 3000, "area_Å²": {"r²SCAN": 1.08, "LDA": 1.08, "PBE0": 1.08, "ωB97M-V": 1.08, "Hartree–Fock": 1.08, "ZBL": 1.15, "Kr–C": 1.05, "Molière": 1.25}, "formulas'_errors_in_%_of_r²SCAN's_area": {"ZBL": 7.0, "Kr–C": -2.7, "Molière": 15.5}, "nuclear_stopping": {"Sr on Au": {"energy_in_the_laboratory_eV": 4335, "eV_Å²": {"r²SCAN": 1990.0, "ZBL": 2130.0}}, "Au on Sr": {"energy_in_the_laboratory_eV": 9744, "eV_Å²": {"r²SCAN": 4480.0, "ZBL": 4790.0}}}}]}, "electronic_states": {"about": "In r²SCAN. The screening is the energy as a share of the bare nuclei's repulsion. The spin is the excess of electrons with one spin over those with the other, or 2S. Where S² is well over S(S + 1), the determinant mixes several spin states, and its spin needn't be the true ground state's. Other methods' spins are given where their lowest configuration's differs. A dipole is positive if the second atom's end is. The next configuration's energy is over the lowest's, and is given only where one that was run lies within 1 eV. It has to differ in its numbers of σ, π, δ or φ electrons, or of doubly filled orbitals.", "values": [{"distance_Å": 0.35, "screening": 0.0824, "electrons": "40 σ, 48 π, 22 δ, 7 φ", "spin": 3, "S²": 3.76, "highest_filled_level_eV": -4.61, "dipole_D": -2.32, "next_configuration_eV": 0.16, "starts_tried": 23}, {"distance_Å": 0.4, "screening": 0.0649, "electrons": "42 σ, 48 π, 22 δ, 5 φ", "spin": 3, "S²": 3.76, "highest_filled_level_eV": -3.09, "dipole_D": -4.46, "next_configuration_eV": 0.74, "starts_tried": 20}, {"distance_Å": 0.45, "screening": 0.0513, "electrons": "42 σ, 49 π, 22 δ, 4 φ", "spin": 3, "S²": 3.76, "highest_filled_level_eV": -2.32, "dipole_D": -1.47, "next_configuration_eV": 0.42, "starts_tried": 31}, {"distance_Å": 0.5, "screening": 0.0405, "electrons": "42 σ, 50 π, 21 δ, 4 φ", "spin": 3, "S²": 3.76, "highest_filled_level_eV": -2.75, "dipole_D": -0.41, "next_configuration_eV": 0.24, "starts_tried": 28}, {"distance_Å": 0.6, "screening": 0.0262, "electrons": "43 σ, 50 π, 20 δ, 4 φ", "spin": 3, "S²": 3.76, "highest_filled_level_eV": -3.32, "dipole_D": -3.81, "next_configuration_eV": 0.79, "starts_tried": 21}, {"distance_Å": 0.7, "screening": 0.0178, "electrons": "43 σ, 50 π, 20 δ, 4 φ", "spin": 3, "S²": 3.75, "highest_filled_level_eV": -3.02, "dipole_D": -5.13, "next_configuration_eV": 0.75, "starts_tried": 21}, {"distance_Å": 0.8, "screening": 0.0123, "electrons": "44 σ, 49 π, 20 δ, 4 φ", "spin": 1, "S²": 0.77, "highest_filled_level_eV": -2.96, "dipole_D": -5.33, "next_configuration_eV": 0.1, "starts_tried": 18}, {"distance_Å": 0.9, "screening": 0.0084, "electrons": "44 σ, 49 π, 20 δ, 4 φ", "spin": 1, "S²": 0.76, "highest_filled_level_eV": -2.75, "dipole_D": -4.97, "next_configuration_eV": 0.64, "starts_tried": 14}, {"distance_Å": 1.0, "screening": 0.00578, "electrons": "44 σ, 49 π, 20 δ, 4 φ", "spin": 1, "S²": 0.76, "highest_filled_level_eV": -2.69, "dipole_D": -5.19, "next_configuration_eV": 0.7, "starts_tried": 14}, {"distance_Å": 1.1, "screening": 0.004, "electrons": "44 σ, 49 π, 20 δ, 4 φ", "spin": 1, "S²": 0.76, "highest_filled_level_eV": -2.69, "dipole_D": -5.59, "next_configuration_eV": 0.73, "starts_tried": 14}, {"distance_Å": 1.2, "screening": 0.00279, "electrons": "44 σ, 49 π, 20 δ, 4 φ", "spin": 1, "S²": 0.76, "highest_filled_level_eV": -2.67, "dipole_D": -6.02, "next_configuration_eV": 0.68, "starts_tried": 14}, {"distance_Å": 1.3, "screening": 0.00195, "electrons": "44 σ, 49 π, 20 δ, 4 φ", "spin": 1, "S²": 0.76, "highest_filled_level_eV": -2.61, "dipole_D": -6.4, "next_configuration_eV": 0.54, "starts_tried": 14}, {"distance_Å": 1.4, "screening": 0.00136, "electrons": "44 σ, 49 π, 20 δ, 4 φ", "spin": 1, "S²": 0.76, "highest_filled_level_eV": -2.53, "dipole_D": -6.69, "next_configuration_eV": 0.35, "starts_tried": 14}, {"distance_Å": 1.5, "screening": 0.000936, "electrons": "44 σ, 49 π, 20 δ, 4 φ", "spin": 1, "S²": 0.76, "highest_filled_level_eV": -2.42, "dipole_D": -6.9, "next_configuration_eV": 0.15, "starts_tried": 14}, {"distance_Å": 1.6, "screening": 0.000637, "electrons": "45 σ, 48 π, 20 δ, 4 φ", "spin": 1, "S²": 0.75, "highest_filled_level_eV": -2.8, "dipole_D": -0.21, "next_configuration_eV": 0.06, "starts_tried": 14}, {"distance_Å": 1.8, "screening": 0.000258, "electrons": "45 σ, 48 π, 20 δ, 4 φ", "spin": 1, "S²": 0.75, "highest_filled_level_eV": -2.87, "dipole_D": -0.53, "next_configuration_eV": 0.46, "starts_tried": 10}, {"distance_Å": 2.0, "screening": 5.2e-05, "electrons": "45 σ, 48 π, 20 δ, 4 φ", "spin": 1, "S²": 0.75, "highest_filled_level_eV": -2.95, "dipole_D": -0.86, "next_configuration_eV": 0.81, "starts_tried": 8}, {"distance_Å": 2.2, "screening": -6.52e-05, "electrons": "45 σ, 48 π, 20 δ, 4 φ", "spin": 1, "S²": 0.75, "highest_filled_level_eV": -3.07, "dipole_D": -1.34, "starts_tried": 8}, {"distance_Å": 2.4, "screening": -0.000133, "electrons": "45 σ, 48 π, 20 δ, 4 φ", "spin": 1, "S²": 0.75, "highest_filled_level_eV": -3.21, "dipole_D": -1.98, "starts_tried": 8}]}, "convergence_with_the_basis": [{"distance_Å": 0.5, "r²SCAN_eV": {"double_zeta": 3526.4, "triple_zeta": 3499.0, "quadruple_zeta": 3495.0}, "triple_over_quadruple_in_%": 0.1}, {"distance_Å": 1.0, "r²SCAN_eV": {"double_zeta": 251.9, "triple_zeta": 249.7, "quadruple_zeta": 248.4}, "triple_over_quadruple_in_%": 0.5}, {"distance_Å": 1.5, "r²SCAN_eV": {"double_zeta": 27.64, "triple_zeta": 26.98, "quadruple_zeta": 26.78}, "triple_over_quadruple_in_%": 0.8}, {"distance_Å": 1.8, "r²SCAN_eV": {"double_zeta": 6.373, "triple_zeta": 6.188, "quadruple_zeta": 6.116}, "triple_over_quadruple_in_%": 1.2}], "against_VASP": {"about": "How close VASP's PAW files can come. These are other runs than those above: r²SCAN without spin and with Fermi smearing of 0.3 eV, for the pair and its atoms, so that both codes treat spin and occupations alike. The values are free energies. VASP had its PBE-made files, a cubic box of 11 Å and the stated cutoff. Its error is against PySCF with all electrons, and includes those of its frozen cores, its overlapping spheres, its cutoff and its box, and that of PySCF's basis. The box's reached 3.5% in tests with Cs, at 3 eV. VASP's error is given as a percentage only where the all-electron repulsion is over 3 eV. A null is a run that didn't converge or finish, as VASP's may not where its spheres overlap far.", "values": [{"distance_Å": 1.1, "all_electrons_eV": 157.1, "VASP_eV": {"Sr_sv and Au at 400 eV": 118.7, "Sr_sv_GW and Au_sv_GW at 900 eV": 179.6}, "error_in_%": {"Sr_sv and Au at 400 eV": -24.5, "Sr_sv_GW and Au_sv_GW at 900 eV": 14.3}}, {"distance_Å": 1.2, "all_electrons_eV": 100.4, "VASP_eV": {"Sr_sv and Au at 400 eV": 84.04, "Sr_sv_GW and Au_sv_GW at 900 eV": 115.8}, "error_in_%": {"Sr_sv and Au at 400 eV": -16.3, "Sr_sv_GW and Au_sv_GW at 900 eV": 15.3}}, {"distance_Å": 1.3, "all_electrons_eV": 64.61, "VASP_eV": {"Sr_sv and Au at 400 eV": 61.48, "Sr_sv_GW and Au_sv_GW at 900 eV": 73.28}, "error_in_%": {"Sr_sv and Au at 400 eV": -4.8, "Sr_sv_GW and Au_sv_GW at 900 eV": 13.4}}, {"distance_Å": 1.4, "all_electrons_eV": 41.65, "VASP_eV": {"Sr_sv and Au at 400 eV": 43.46, "Sr_sv_GW and Au_sv_GW at 900 eV": 45.77}, "error_in_%": {"Sr_sv and Au at 400 eV": 4.3, "Sr_sv_GW and Au_sv_GW at 900 eV": 9.9}}, {"distance_Å": 1.5, "all_electrons_eV": 26.71, "VASP_eV": {"Sr_sv and Au at 400 eV": 29.35, "Sr_sv_GW and Au_sv_GW at 900 eV": 28.33}, "error_in_%": {"Sr_sv and Au at 400 eV": 9.9, "Sr_sv_GW and Au_sv_GW at 900 eV": 6.1}}, {"distance_Å": 1.6, "all_electrons_eV": 16.91, "VASP_eV": {"Sr_sv and Au at 400 eV": 19.06, "Sr_sv_GW and Au_sv_GW at 900 eV": 17.42}, "error_in_%": {"Sr_sv and Au at 400 eV": 12.7, "Sr_sv_GW and Au_sv_GW at 900 eV": 3.0}}, {"distance_Å": 1.8, "all_electrons_eV": 6.067, "VASP_eV": {"Sr_sv and Au at 400 eV": 7.006, "Sr_sv_GW and Au_sv_GW at 900 eV": 6.098}, "error_in_%": {"Sr_sv and Au at 400 eV": 15.5, "Sr_sv_GW and Au_sv_GW at 900 eV": 0.5}}, {"distance_Å": 2.0, "all_electrons_eV": 1.092, "VASP_eV": {"Sr_sv and Au at 400 eV": 1.476, "Sr_sv_GW and Au_sv_GW at 900 eV": 1.118}}, {"distance_Å": 2.2, "all_electrons_eV": -1.268, "VASP_eV": {"Sr_sv and Au at 400 eV": -1.106, "Sr_sv_GW and Au_sv_GW at 900 eV": -1.24}}, {"distance_Å": 2.4, "all_electrons_eV": -2.356, "VASP_eV": {"Sr_sv and Au at 400 eV": -2.289, "Sr_sv_GW and Au_sv_GW at 900 eV": -2.331}}]}, "notes_on_the_results": {"doubts": ["It has no MP2 or CCSD(T), since these atoms' levels have no common gap under which to freeze their cores and leave few enough electrons."]}, "run_times": ["a free atom's levels in PySCF, in r²SCAN and then Hartree–Fock, to choose its frozen core, 2 runs (1 atoms): 3 to 28 s each on 16 vCPUs (AMD EPYC).", "all-electron runs of a free atom in PySCF: a search of its configurations in r²SCAN, and then LDA, PBE0, ωB97M-V, Hartree–Fock, 2 runs (1 atoms): 34 to 51 s each on 16 vCPUs (AMD EPYC).", "all-electron runs of the pair at each distance in PySCF: a search of its configurations in r²SCAN, and then LDA, PBE0, ωB97M-V, Hartree–Fock (2 atoms): 9,011 s on 32 vCPUs (Intel Xeon).", "a search of the pair's configurations, in all-electron Hartree–Fock in PySCF (2 atoms): 1,155 s on 32 vCPUs (AMD EPYC).", "all-electron runs of a free atom in PySCF, from each high-spin filling of its s and d orbitals: r²SCAN, LDA, PBE0, ωB97M-V, Hartree–Fock (1 atoms): 73 s on 16 vCPUs (AMD EPYC).", "all-electron r²SCAN single points without spin in PySCF, of the pair and its atoms (2 atoms): 270 s on 16 vCPUs (AMD EPYC)."]}